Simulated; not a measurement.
{"formula": "CsBr2F", "space_group": "P4/mmm", "property": "spin–orbit splittings at the band edges", "method": {"name": "r²SCAN with spin–orbit coupling", "program": "dft", "known_error": "In our tests on 11 semiconductors with no atom heavier than tellurium, r²SCAN's split-off energies were typically 5% under the measured ones (in Carrier and Wei, arXiv:cond-mat/0403409), while its gaps are usually too narrow, and its spin splittings have had only one test against measurement (Sakano et al., arXiv:1205.3005)."}, "notes": ["The bands, and so the gap, were made self-consistent with spin–orbit coupling, with no atom moved.", "The crystal has an inversion, which with time reversal keeps every level twofold, so no band's spins are split.", "The remaining notes are on the crystal's structure and ground state.", "The gap of a halide in r²SCAN+rVV10 is typically 25 to 35% too narrow, by our tests."], "structure": {"cell": {"a": 4.199, "c": 7.296}, "sites": [["Cs", "1a", 0, 0, 0], ["Br", "2h", 0.5, 0.5, 0.3378], ["F", "1c", 0.5, 0.5, 0]], "relaxed_in": "r²SCAN+rVV10", "starting_structure": "a calculated one from the Materials Project"}, "values": {"r²SCAN_gap_without_the_coupling_eV": 2.12, "r²SCAN_gap_with_the_coupling_eV": 2.03, "valence_top_at": "Z", "conduction_bottom_at": "Z", "valence_spin_splitting_meV": 0, "valence_spin_splitting_coefficient_α_eV_Å": 0, "conduction_spin_splitting_meV": 0, "conduction_spin_splitting_coefficient_α_eV_Å": 0}, "ground_state": {"method": "r²SCAN+rVV10", "program": "dft", "energy_above_hull_meV_per_atom": 11, "magnetic_order": "none"}, "notes_on_the_results": {"notes": ["Without the coupling, neither edge is a threefold level that lies clear of the other bands, so no split-off energy is given."]}, "run_times": {"this_property": ["r²SCAN single point, 2 runs (4 atoms): 3 s (294 k-points) and 5 s (64 k-points) on 4 vCPUs (AMD EPYC).", "r²SCAN single point with band energies, 3 runs (4 atoms, 64 k-points): from 3 s (bands at 22 k-points) to 6 s (bands at 30 k-points) on 4 vCPUs (AMD EPYC), summing to 15 s.", "r²SCAN+SOC single point with band energies (4 atoms, 64 k-points, with a search for the band edges over many further k-points): 6 s on 16 vCPUs (AMD EPYC).", "Together these used 3.1 vCPU-minutes."]}}